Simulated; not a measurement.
{"formula": "La4N2S3", "space_group": "Pnnm", "property": "relaxed structure and formation energy", "method": {"name": "r²SCAN", "program": "dft", "known_error": "On compounds other than oxides and halides in our tests, it missed measured formation enthalpies by 0.06 eV per atom and volumes by 1.6% on average. Its competing phases and elements may have used any of our builds. Put on one zero, their energies agreed within 0.13 meV per atom in nine of ten, but about one magnetic run in fifty ended in another state."}, "notes": ["A learned potential took the relaxation's first steps, and DFT finished it. No distortion of lower symmetry was looked for, except any that an order of spins or orbitals brings, so the crystal may be unstable against one.", "The hull is built from a list of measured and predicted phases of these elements, in the same method. Most of those were relaxed by a learned potential and then loosely by DFT, which in a few left the potential's cell as it was.", "A label such as La1 counts that element's sites, in the structure's order.", "The formation energy is relative to double hcp La, N₂ molecules and orthorhombic S₈.", "The gap in r²SCAN is typically 20 to 30% too narrow, by our tests."], "structure": {"cell": {"a": 6.719, "b": 15.664, "c": 4.087}, "sites": [["La", "4g", 0.2197, 0.4349, 0], ["La", "4g", 0.2713, 0.1555, 0], ["N", "4g", 0.1271, 0.5831, 0], ["S", "2a", 0, 0, 0], ["S", "4g", 0.2892, 0.7985, 0]], "relaxed_in": "r²SCAN", "before_relaxation": {"source": "a calculated one from the Materials Project", "space_group": "Pnnm", "cell": {"a": 6.706, "b": 15.654, "c": 4.085}, "sites": [["La", "4g", 0.2205, 0.4352, 0], ["La", "4g", 0.2725, 0.1558, 0], ["N", "4g", 0.1265, 0.5832, 0], ["S", "2a", 0, 0, 0], ["S", "4g", 0.2867, 0.7987, 0]]}}, "values": {"formation_energy_eV_per_atom": -2.21, "energy_above_hull_meV_per_atom": 0, "cohesive_energy_eV_per_atom": 6.01, "band_gap_eV": 1.42, "gap_is_direct": false, "least_direct_gap_eV": 1.98, "density_g_per_cm3": 5.25, "volume_Å3_per_atom": 23.9, "magnetic_order": "none", "dimensions_of_bonding": 3, "is_polar": false, "nearest_neighbours_Å": {"La–N": 2.35, "La–S": 2.96}, "neighbours": {"La1": "2 N at 2.35 and 2.40 Å (82° apart) and 4 S at 2.96 Å [LaN₂S₄ trigonal prism]", "La2": "2 N at 2.44 Å (114° apart) and 5 S (2 at 3.04, 2 at 3.06 and 1 at 3.83 Å)", "N": "4 La (1 at 2.35, 1 at 2.40 and 2 at 2.44 Å)", "S1": "6 La (4 at 2.96 and 2 at 3.04 Å)", "S2": "6 La (5 at 2.96 to 3.06 and 1 at 3.83 Å)"}, "shortest_distances_of_other_pairs_Å": {"La–La": 3.59}, "lowest_mixture_of_other_formulas": [{"formula": "La3NS3", "space_group": "Pnma", "share_of_atoms": 0.778, "formation_energy_eV_per_atom": -2.343, "structure_is_from": "the Materials Project"}, {"formula": "LaN", "space_group": "I4mm", "share_of_atoms": 0.222, "formation_energy_eV_per_atom": -1.531, "structure_is_from": "our own calculations"}], "energy_above_that_mixture_meV_per_atom": -47}, "notes_on_the_results": {"notes": ["Through its 2 N and 4 S, La1 shares edges with 11 La, and corners with 4 La (La–S–La 171 to 180°). Through its 2 N and 5 S, La2 shares edges with 13 La, and corners with 5 La.", "The LaN in the mixture lies 12 meV per atom below a measured form, which is in space group Fm-3m (COD 1537959).", "Another structure of this formula, one built by analogy with a form of Pr₄N₂S₃, in space group C2/c, lies 1 meV per atom below the crystal, which counts as a tie, and has nearly the same volume.", "The relaxed crystal is itself among the listed phases, one from the Materials Project, and the Materials Project or the COD lists a sample in its space group.", "No moments survive from a start with parallel spins.", "The band gap is indirect, from the zone-boundary point k = (0.5, 0, 0.5) to Γ. The least direct gap lies at Γ. Here k is in the reciprocal axes of the conventional cell."]}, "run_times": {"relaxation_and_ground_state": ["r²SCAN single point, 2 runs (18 atoms): 24 s (100 k-points) and 25 s (24 k-points, spin-polarised) on 4 vCPUs (AMD EPYC).", "r²SCAN relaxation (18 atoms, 24 k-points, 6 steps): 27 s on 4 vCPUs (AMD EPYC).", "r²SCAN single point with band energies (18 atoms, 24 k-points, bands at 49 k-points): 12 s on 16 vCPUs (AMD EPYC).", "r²SCAN single point with band energies (18 atoms, 24 k-points, bands at 9 k-points): 17 s on 4 vCPUs (AMD EPYC).", "Together these used 9.4 vCPU-minutes."]}}